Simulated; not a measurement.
{"formula": "SnF2", "space_group": "C2/c", "property": "surface energy and band edges", "of": {"face": "(1 1 0)", "termination": "Sn, with F at 0.61 Å and SnF3 at 1.24 Å beneath it as cut"}, "method": {"name": "r²SCAN on a slab, with HSE06 for the band edges that are marked so", "program": "dft", "known_error": "In our tests on ten faces, ionisation energies were on average 0.4 eV off in HSE06 and 0.8 in r²SCAN, and up to 1.1 and 1.7 too low (MgO), and seven faces' affinities 0.3 and 0.4 eV off on average, and up to 0.9 and 1.2; the surface energy is untested."}, "notes": ["The cut isn't flat, but goes round some atoms.", "The slab is bare and stoichiometric. A learned potential (PET-OMat) chose its cut and starting positions, from which r²SCAN relaxed it, with its middle held. A reconstruction may have been missed.", "The values leave out spin–orbit coupling.", "The remaining notes are on the crystal's structure and ground state.", "The gap of a halide in r²SCAN is typically 25 to 35% too narrow, by our tests."], "caution": "Some of these results are doubtful; see the notes after them.", "structure": {"cell": {"a": 13.313, "b": 4.889, "c": 13.771, "beta": 109.55}, "sites": [["Sn", "8f", 0.1178, 0.0292, 0.1859], ["Sn", "8f", 0.1273, 0.489, 0.9415], ["F", "8f", 0.0278, 0.3172, 0.5814], ["F", "8f", 0.1144, 0.2147, 0.8196], ["F", "8f", 0.1784, 0.1588, 0.0424], ["F", "8f", 0.2376, 0.2447, 0.6932]], "relaxed_in": "r²SCAN", "starting_structure": "a measured one from the Crystallography Open Database", "slab": {"atoms": 120, "thickness_A": 22.8, "surface_cell": {"a": 7.09, "b": 13.36, "gamma": 101.9}}}, "values": {"surface_energy_J_per_m2": 0.16, "ionisation_energy_eV": 5.64, "electron_affinity_eV": 2.24, "ionisation_energy_hse06_eV": 5.92, "electron_affinity_hse06_eV": 1.98, "gap_at_face_eV": 3.4, "tensile_surface_stress_averaged_over_directions_N_per_m": 0.1, "outer_atoms_move_out_from_slab_middle_A": {"Sn": -0.08}}, "ground_state": {"method": "r²SCAN", "program": "dft", "energy_above_hull_meV_per_atom": 0, "magnetic_order": "none"}, "notes_on_the_results": {"notes": ["The cut breaks 2.2 Sn–F (2.36 Å) bonds per nm², besides 6.5 Sn–F (2.62 to 2.84 Å) contacts, for the two new faces together.", "Another cut of this face, which the learned potential puts about as low or lower, wasn't calculated to the end or failed a check."]}, "run_times": {"this_property": ["The learned potential PET-OMat, first guess at the structure, which DFT may not use (24 atoms): 15 s on 4 vCPUs (AMD EPYC).", "The learned potential PET-OMat, screening and relaxations of candidate slabs, 3 runs (at most 128 atoms): from 1.7 min (1 face) to 9.3 min (15 faces) on 16 vCPUs, summing to 14 min.", "r²SCAN relaxation in a fixed cell, 8 runs (cell with vacuum): from 18 s (24 atoms, 12 k-points, 10 steps) to 3.1 min (120 atoms, 6 k-points, 7 steps) on 16 vCPUs, summing to 9.7 min.", "r²SCAN single point, 9 runs (cell with vacuum): from 6 s (24 atoms, 15 k-points) to 54 s (120 atoms, 6 k-points) on 16 vCPUs, summing to 4.6 min.", "r²SCAN single point, 5 runs: from 16 s (24 atoms, 30 k-points) to 26 s (48 atoms, 3 k-points, cell with vacuum) on 4 vCPUs (AMD EPYC), summing to 1.7 min.", "r²SCAN single point with band energies, 3 runs (cell with vacuum): from 66 s (72 atoms, 10 k-points, bands at 18 k-points) to 2.6 min (120 atoms, 6 k-points, bands at 17 k-points) on 16 vCPUs (AMD EPYC), summing to 4.8 min.", "r²SCAN single point with band energies, 2 runs (24 atoms, bands at 1 k-point): 9 s (16 k-points) and 12 s (25 k-points) on 4 vCPUs (AMD EPYC).", "HSE06 single point, 4 runs: from 14 s (24 atoms, 16 k-points) to 78 s (72 atoms, 2 k-points, cell with vacuum) on 16 vCPUs (AMD EPYC), summing to 3.5 min.", "Together these used 10 vCPU-hours.", "These runs were for 5 cuts of its faces together."]}}